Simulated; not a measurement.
{"formula": "Sr5Fe3W2O15", "space_group": "I4/m", "property": "orbital make-up of the electronic states", "method": {"name": "r²SCAN+U (U = 2.5 eV on Fe and 3 eV on W), with Löwdin's projections of the states", "program": "our DFT code", "known_error": "In our tests on eleven compounds of Cr to Ni, VASP's U, which acts on other orbitals than our DFT code's, gave the d states 1 to 9 points more of the valence edge, in one made the lowest empty state another band's, and moved the d states' centre up by up to 0.4 eV and the anion's p down by up to 0.6 in the five where those were compared, while another choice of orbitals often changes a share by 10 to 60% of itself."}, "notes": ["Our DFT code projects the states on free atoms' orbitals, made orthogonal by Löwdin's method, and our own script averages over energy, so counts and shares are approximate.", "A shell's centre is the mean energy of the middle 80% of its filled states, over all its element's atoms, and its marks are the means around their 10% and 90% points. Its count includes its share of the bonds, so a formally empty shell has one too.", "What a shell has below the lowest energy that is counted, as in the 2s bands of N, O and F, is left out, so its count can be short.", "Energies are from the Fermi level, and states are counted down to −12 eV. A shell may have gaps between its marks, so its centre is a mean and needn't be a level. Weight in a distant band can pull a mark far out, and the centre too.", "The U lowers the filled states of the shell that it acts on and raises the empty ones, so these figures depend on its size.", "Densities of states are of both spins, and are converged to about 5%, except beside narrow peaks and in dips. Those at the Fermi level are averaged over about 0.1 eV, so beside a steep edge they take in its tail.", "The rest of the states lies in shells that aren't named, such as most elements' outer s, or in no orbital, as between the atoms. Most metals' empty p shells aren't projected on, so their neighbours' counts and shares take in part of that weight.", "The empty d shell of Sr is projected on for the shares, and not for the counts.", "The d shell of Sr is wide enough to take in part of the neighbours' states, so its weight at the Fermi level can be too high.", "These states are calculated without spin–orbit coupling, which would split W 5d.", "The remaining notes are on the crystal's structure and ground state.", "r²SCAN+U can choose the wrong magnetic order, or give one to a crystal that really has none."], "caution": "The crystal's structure or ground state is in some doubt; see the notes after the results.", "structure": {"cell": {"a": 12.448, "c": 7.999}, "sites": [["Sr", "4d", 0, 0.5, 0.25], ["Sr", "16i", 0.095, 0.1922, 0.2387], ["Fe", "2a", 0, 0, 0], ["Fe", "2b", 0, 0, 0.5], ["Fe", "8h", 0.1029, 0.7018, 0], ["W", "8h", 0.2003, 0.4005, 0], ["O", "4e", 0, 0, 0.2558], ["O", "8h", 0.0632, 0.333, 0], ["O", "8h", 0.0671, 0.853, 0], ["O", "8h", 0.1293, 0.5389, 0], ["O", "8h", 0.272, 0.2651, 0], ["O", "8h", 0.3372, 0.473, 0], ["O", "16i", 0.0989, 0.6989, 0.2599]], "relaxed_in": "r²SCAN+U (U = 2.5 eV on Fe and 3 eV on W)", "starting_structure": "a guess, made by putting other elements into another crystal's structure, and relaxing or resizing it with learned potentials"}, "values": {"filled_shells": {"Fe 3d": {"electrons_per_atom": 5.8, "centre_eV": -6.35, "lower_mark_eV": -8.2, "upper_mark_eV": -2.3}, "W 5d": {"electrons_per_atom": 3.0, "centre_eV": -6.65, "lower_mark_eV": -7.9, "upper_mark_eV": -4.9}, "O 2p": {"electrons_per_atom": 5.1, "centre_eV": -4.5, "lower_mark_eV": -7.2, "upper_mark_eV": -2.7}}, "states_at_the_fermi_level_per_eV_per_atom": 0.11, "mean_states_per_eV_per_atom_in_ranges_from_the_fermi_level": {"−1.5 to 0 eV": 0.027, "−0.3 to 0 eV": 0.067, "0 to 0.3 eV": 0.13, "0 to 1.5 eV": 0.18}, "shares_at_the_fermi_level_percent": {"Fe 3d": 83, "O 2p": 11, "W 5d": 4, "Sr 4d": 1, "the rest": 1}, "states_at_the_fermi_level_per_eV_per_atom_of_its_element": {"Sr 4d": 0.004, "Fe 3d": 0.78, "W 5d": 0.055, "O 2p": 0.021}}, "ground_state": {"method": "r²SCAN+U", "program": "our DFT code", "energy_above_hull_meV_per_atom": 8, "magnetic_order": "ferrimagnetic", "kind_of_order_is_decided_in_this_method": false}, "notes_on_the_results": {"notes": ["Within 1.5 eV of the Fermi level the density of states, per eV and atom and averaged over about 0.1 eV, is highest (0.85) at the upper end of that range. Unaveraged, it is under 0.002, as in a gap or a very light band, from about −1.58 to −0.53 eV.", "The remaining notes are on the crystal's structure and ground state.", "The magnetic order is undecided, since the lowest states are too close to rank with confidence.", "The electrons with a U may settle in several states, and this is the lowest that a search found in this cell.", "The crystal comes out as a metal with its U, which suits insulators: a U favours moments, and an order of charges or orbitals that would open a gap can be missed."]}, "run_times": {"this_property": ["Our DFT code, r²SCAN+U single point with density of states, 2 runs (50 atoms, 6×6×6 k-mesh, 10×10×10 k-mesh for the density of states, spin-polarised): 9.6 to 11 min each on 16 vCPUs (AMD EPYC).", "Of these, the runs added for the analysis of the shells (methods run: r²SCAN+U) used 2.6 vCPU-hours.", "Of these, the runs added for the analysis of the Fermi level (methods run: r²SCAN+U) used 2.9 vCPU-hours.", "A calculation may also rest on runs that weren't added for it."]}}